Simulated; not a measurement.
{"formula": "CaMnTi2N4", "space_group": "Cmcm", "property": "plasma frequency and Fermi velocity", "method": {"name": "r²SCAN", "program": "The DFT code and BoltzTraP2 26.3.1", "known_error": "In our tests on 28 metals, its plasma frequencies missed the measured ones by 13% in the median and were mostly too high, most of all in the magnets Fe and FeSn, at 1.7 and 2.6 times the measured."}, "notes": ["BoltzTraP2 interpolated the bands from 893 irreducible k-points. The sums over the Fermi surface are at 300 K, without spin–orbit coupling, averaged over magnetic domains. The plasma frequency is Drude's, unscreened. All electrons are taken to have one mean free path λ, which isn't calculated. Correlations that make electrons heavier are left out.", "These are the figures of the magnetic order that is given, and can change much with that order.", "The remaining notes are on the crystal's structure and ground state.", "r²SCAN can give a metal moments that are too large, or that the real one lacks, and can choose the wrong order."], "caution": "The crystal's structure or ground state is in some doubt; see the notes after the results.", "structure": {"cell": {"a": 3.073, "b": 10.545, "c": 10.841}, "sites": [["Ca", "4c", 0, 0.1043, 0.25], ["Mn", "4c", 0, 0.8363, 0.25], ["Ti", "8f", 0, 0.3681, 0.0393], ["N", "4a", 0, 0, 0], ["N", "4c", 0, 0.4331, 0.25], ["N", "8f", 0, 0.263, 0.6067]], "relaxed_in": "r²SCAN", "starting_structure": "a calculated one from the Alexandria database"}, "values": {"plasma_frequency_eV": 1.94, "rms_fermi_velocity_1e5_m_per_s": 2.08, "resistivity_times_mean_free_path_1e-16_ohm_m2": 29.8, "lowest_plasma_frequency_eV": 1.22, "highest_plasma_frequency_eV": 2.83, "resistivity_times_mean_free_path_along_best_axis_1e-16_ohm_m2": 15.6, "resistivity_times_mean_free_path_along_worst_axis_1e-16_ohm_m2": 57.3}, "ground_state": {"method": "r²SCAN", "program": "dft", "energy_above_hull_meV_per_atom": 107, "magnetic_order": "antiferromagnetic"}, "notes_on_the_results": {"notes": ["The plasma frequency is 2.83 eV along a, 1.31 along b and 1.22 along c, with a root mean square of 1.94. On their own k-mesh, these sums have 0.36 states per eV and atom at the Fermi level.", "The resistivity times λ is 15.6 × 10⁻¹⁶ Ω m² along a, 51.7 along b and 57.3 along c, with a harmonic mean of 29.8.", "The remaining notes are on the crystal's structure and ground state.", "Without a U, r²SCAN may turn an insulating nitride with moments into a metal: in our tests HSE06 opened a gap of over 0.3 eV in 12 of 40 such metals."]}, "run_times": {"this_property": ["r²SCAN single point with band energies, 6 runs (32 atoms, 280 k-points, spin-polarised): from 80 s (bands at 127 k-points) to 3.2 min (bands at 320 k-points) on 16 vCPUs, summing to 14 min.", "BoltzTraP2, band interpolation and Boltzmann transport, 3 runs (32 atoms, 16 bands): from 3 s (127 irreducible k-points) to 5 s (893 irreducible k-points) on 4 vCPUs (Intel Xeon), summing to 11 s.", "Together these used 3.7 vCPU-hours."]}}